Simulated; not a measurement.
{"formula": "SrBiO2F", "space_group": "P2_1/m", "property": "Bader charges", "method": {"name": "r²SCAN, with Bader's analysis of the density", "program": "our DFT code", "known_error": "In our tests on over 100 crystals, our DFT code's and VASP's mean charges of an element differed by 0.01 e in the median, and by about 0.3 e at most, in perchlorates, where our DFT code's match a calculation with all the electrons."}, "notes": ["Sites are numbered by element in the order of the structure's list, and are given only where an element's atoms differ by 0.05 e or more.", "A Bader charge is not an oxidation state: in a salt it's usually smaller, and in an alloy it also counts how the atoms share the space.", "Our own script averages the atoms' charges, and gives any maximum of the density on a bond between two like atoms of a non-metal or metalloid to those atoms.", "The values leave out spin–orbit coupling.", "The remaining notes are on the crystal's structure and ground state.", "With spin–orbit coupling a gap in r²SCAN is usually too narrow, so it needn't be nearer the real one than the gap without."], "values": {"mean_charges_e": {"Sr": 1.67, "Bi": 1.8, "O": -1.3, "F": -0.88}, "charges_of_unlike_sites_e": {"O1": -1.34, "O2": -1.25}, "mean_basin_volumes_Å3": {"Sr": 17.5, "Bi": 25.4, "O": 16.4, "F": 18.5}}, "structure": {"cell": {"a": 6.468, "b": 4.128, "c": 8.059, "beta": 118.51}, "sites": [["Sr", "2e", 0.2168, 0.25, 0.4605], ["Bi", "2e", 0.203, 0.25, 0.9613], ["O", "2e", 0.0338, 0.25, 0.672], ["O", "2e", 0.9486, 0.25, 0.0691], ["F", "2e", 0.5304, 0.25, 0.3745]], "relaxed_in": "r²SCAN", "starting_structure": "a calculated one from the Open Quantum Materials Database"}, "ground_state": {"method": "r²SCAN", "program": "our DFT code", "energy_above_hull_meV_per_atom": 43, "magnetic_order": "none"}, "notes_on_the_results": {"notes": ["The remaining notes are on the crystal's structure and ground state.", "Without spin–orbit coupling, a wide gap in r²SCAN of an oxide of Bi is typically within about 10% of the measured edge of absorption."]}, "run_times": {"this_property": ["Our DFT code, r²SCAN single point with Bader charges (10 atoms, 200 k-points): 20 s on 4 vCPUs (AMD EPYC)."]}}